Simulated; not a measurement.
{"formula": "Ge(TeO3)2", "space_group": "P2_1/c", "property": "point defect", "of": {"defect": "C on O's site", "site": ["O", "4e", 0.2882, 0.1477, 0.9887]}, "method": {"name": "r²SCAN supercell at one k-point, searched from several starting structures in PBEsol, relaxed in VASP, given its energies by single points in our DFT code, corrected for its size, and set against HSE06's band edges", "program": "VASP 6.6.1 for the supercells' structures, with our DFT code for their energies, our DFT code for the band edges and the permittivity, and pydefect 0.10.1 for the correction", "known_error": "Twenty-four acceptors' levels were 0.26 eV from measured ones on average, and mostly too deep; formation energies were 0.5 eV off for Schottky and Frenkel pairs, nearly all in halides, and a like calculation of neutral oxygen vacancies was 0.8 eV off. All those tests but the oxygen vacancies' had VASP's energies for the supercells, and not our DFT code's. The cells weren't relaxed again in our DFT code, which would usually change the energies only slightly."}, "notes": ["The remaining notes are on the crystal's structure and ground state.", "The gap in r²SCAN is typically 20 to 30% too narrow, by our tests."], "caution": "Some of these results are doubtful; see the notes after them.", "values": {"host_band_gap_eV": 5.38, "stable_charges": null, "transition_levels": [{"charges": "+4/+2", "above_valence_band_eV": 1.79, "below_conduction_band_eV": 3.59}, {"charges": "+2/+1", "above_valence_band_eV": 2.87, "below_conduction_band_eV": 2.51}, {"charges": "+1/0", "above_valence_band_eV": null, "below_conduction_band_eV": null}, {"charges": "0/-1", "above_valence_band_eV": null, "below_conduction_band_eV": null}, {"charges": "-1/-2", "above_valence_band_eV": 3.24, "below_conduction_band_eV": 2.14}], "formation_energy_with_fermi_level_at_valence_band_top_eV": {"+4": -3.13, "+3": -1.26, "+2": null, "+1": 3.32, "0": null, "-1": 9.12, "-2": 12.37}, "formation_energy_with_fermi_level_in_mid_gap_eV": null, "growth_for_these_energies": {"favours_the_defect": "most", "chemical_potentials_from_elements_at_0_K_eV": {"C": -0.86, "O": -1.61}, "in_equilibrium_with": ["elemental Te", "solid GeO₂ from the Materials Project", "solid CO₂ from the Materials Project"]}, "unpaired_electrons": {"+4": 0, "+2": null, "+1": 1, "0": 0, "-1": 1, "-2": 0}}, "structure": {"cell": {"a": 5.249, "b": 7.129, "c": 8.955, "beta": 124.51}, "sites": [["Ge", "2a", 0, 0, 0], ["Te", "4e", 0.3, 0.1565, 0.7804], ["O", "4e", 0.1867, 0.0877, 0.2383], ["O", "4e", 0.2742, 0.7076, 0.588], ["O", "4e", 0.2882, 0.1477, 0.9887]], "relaxed_in": "r²SCAN", "starting_structure": "a measured one from the Crystallography Open Database"}, "ground_state": {"method": "r²SCAN", "program": "our DFT code", "energy_above_hull_meV_per_atom": 0, "magnetic_order": "none"}, "notes_on_the_results": {"notes": ["Charges from +4 to −2 were calculated, in a supercell of 72 atoms whose images lie 10.5 Å apart. There, at one mean-value k-point, away from Γ, VASP relaxed 25 defect structures with PBEsol, and then, with r²SCAN, the best at each charge that the defect held. A relaxation stops, often at its first step in the second functional, once it is predicted to gain under 4 meV more in the first or 8 meV in the second, and that gain is counted. One that runs out of steps may have up to 50 meV left. The size correction (after Kumagai and Oba) uses a static permittivity of 7.6 to 9.2 by axis. Of three sites it is on the one that is lowest at a charge of −2, by 0.83 and 1.16 eV in PBEsol. Its other charges were started only there, and on another site its levels may differ.", "Aligned by the mean electrostatic potential, HSE06's valence-band top lies 0.62 eV below r²SCAN's, and its conduction-band bottom 0.30 eV above r²SCAN's, whose gap is 4.46 eV with the supercell's settings. These values leave out spin–orbit coupling, which narrows the ground state's gap by 0.09 eV. Unless it is said below, a deep level stays put while those edges move, so its depth changes by that edge's shift.", "The formation energies and levels are from single points in our DFT code with r²SCAN, at the same k-point, on the structures that VASP relaxed: the perfect cell's and the defect's at charges of +4, +3, +2, +1, 0, −1 and −2. The elements' energies are our DFT code's too, as the chemical potentials are. The structures, the spins, the orbitals that decide which states count and the relaxation that follows a capture are VASP's. So are r²SCAN's own gap and band edges above.", "The level (+4/+2) takes more than one electron at once, but there the charge +3 lies 0.08 eV higher, so near that a negative U isn't shown.", "At a charge of −2, it has 1 Ge at 1.96 Å and 3 Te at 2.05 to 2.43 Å, where O had 1 Ge at 1.89 Å and 1 Te at 1.90 Å, and lies 0.5 Å off the site. At a charge of −1, with one unpaired electron and 60% of the atoms' spin on one C, it has 1 Ge at 1.97 Å and 2 Te at 2.08 to 2.42 Å, where O had 1 Ge at 1.89 Å and 1 Te at 1.90 Å, and lies 0.3 Å off the site. At a charge of +1, with one unpaired electron and 62% of the atoms' spin on one C, it has 1 O at 1.40 Å and 1 Ge at 2.01 Å, where O had 1 Ge at 1.89 Å and 1 Te at 1.90 Å (of which 1 Te is now 2.11 Å away), and lies 0.7 Å off the site, and one O atom has moved 1.2 Å towards the defect's site. At a charge of +2, it has 1 O at 1.24 Å and 1 Ge at 2.08 Å, where O had 1 Ge at 1.89 Å and 1 Te at 1.90 Å (of which 1 Te is now 2.22 Å away), and lies 0.9 Å off the site, and one O atom has moved 1.2 Å towards the defect's site. At a charge of +4, it has 2 O at 1.27 Å, where O had 1 Ge at 1.89 Å and 1 Te at 1.90 Å (of which 1 Ge is now 2.80 Å away and 1 Te is now 2.21 Å away), and lies 1.5 Å off the site, and 3 O atoms have moved 0.9 to 1.1 Å off their sites.", "At a charge of 0 it or the atoms near it can rearrange, but the best such structure that was found misses being stable by 0.29 eV where it comes nearest: it has 1 O at 1.40 Å and 1 Ge at 1.97 Å, where O had 1 Ge at 1.89 Å and 1 Te at 1.90 Å (of which 1 Te is now 2.18 Å away), and lies 0.4 Å off the site, and one O atom has moved 2.4 Å off its site.", "The closed shell at a charge of 0 came out unstable beside a stable open one, from whose structure it wasn't started. So a lower form or spin of it may have been missed, and its energy and levels aren't settled. That charge may be the lowest in mid-gap, so the energy there isn't settled.", "These numbers aren't settled, and are only for information. With the Fermi level at the valence-band top, the formation energy came out at 6.51 eV at a charge of 0. Counted from the valence-band top, the runs put the level (+1/−1) at 2.90 eV.", "O₂ is taken as no richer than at 1000 K and 1 bar, and all else is at 0 K. With the Fermi level near enough to the valence-band top its energy is below zero, so it would form until it had pushed the Fermi level back.", "The size correction reaches 2.8 eV, so the energy at a charge of +4 and +3 is less sure. No charge more positive than +4 was calculated, though it may reach one, so a level may be missing, and the formation energy too high. Only the nearest neighbours are listed, so longer bonds may be left out. HSE06 often makes so wide a gap too narrow, by a few tenths of an eV or, in the widest, by over 2 eV, so levels may lie further from one edge or both than is given, and one just inside the true gap may be missed. The edges' error also passes into the formation energies of charged states, and of those with a shallow or localised carrier.", "With two or more holes, this defect may have a lower structure than the search found, since the atoms around it can then bond or move in more ways than were tried. So the values that this is likeliest to change aren't given, and the others are for the structures that were found."]}, "run_times": {"this_property": ["Our DFT code, r²SCAN single point, 9 runs: from 9 s (18 atoms, 36 k-points) to 61 s (72 atoms, 1 k-point, spin-polarised, charged cell) on 4 vCPUs, summing to 5.0 min.", "Our DFT code, HSE06 single point with band energies (18 atoms, 24 k-points, bands at 4 k-points): 73 s on 16 vCPUs (AMD EPYC).", "Our DFT code, r²SCAN single point with band energies (18 atoms, 64 k-points, bands at 4 k-points): 19 s on 4 vCPUs (AMD EPYC).", "Our DFT code, r²SCAN DFPT Γ-point phonons, permittivity and Born charges with their ground state (18 atoms, 36 k-points, further k-points of its own for the field's response): 38 s on 16 vCPUs (AMD EPYC).", "pydefect, finite-size charge corrections, 31 runs: 2 to 3 s each on 4 vCPUs, summing to 78 s.", "Its runs, timed or not, include those on the perfect crystal, and any on an element, but not those behind its hull of competing phases."]}}